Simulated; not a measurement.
{"formula": "Co8O2(TeO6)(AsO4)2", "space_group": "P2_1/c", "property": "a calculation that gave no result", "of": {"calculation": "magnetocrystalline anisotropy", "settings": {"functional": "r2SCAN", "self-consistent": false}}, "method": {"name": "magnetocrystalline anisotropy, for the crystal as relaxed in r²SCAN+U (U = 2.3 eV on Co)", "program": "dft"}, "notes": ["The remaining notes are on the crystal's structure and ground state.", "The crystal's structure is within 0.1 Å of space group Cmce.", "In our tests on oxides, the gap in r²SCAN with a U missed measured ones by 0.5 eV on average, and was about as often too wide as too narrow.", "r²SCAN+U can choose the wrong magnetic order, or give one to a crystal that really has none.", "With a U, an order of the d orbitals can distort a crystal far more than it really does."], "structure": {"cell": {"a": 12.238, "b": 8.494, "c": 6.033, "beta": 104.05}, "sites": [["Co", "4e", 0.1153, 0.1268, 0.555], ["Co", "4e", 0.1494, 0.7458, 0.3229], ["Co", "4e", 0.2721, 0.0272, 0.1353], ["Co", "4e", 0.3877, 0.7497, 0.9419], ["As", "4e", 0.3797, 0.1086, 0.6882], ["Te", "2a", 0, 0, 0], ["O", "4e", 0.0172, 0.7274, 0.5099], ["O", "4e", 0.1165, 0.0041, 0.8333], ["O", "4e", 0.1186, 0.0063, 0.2777], ["O", "4e", 0.2619, 0.7181, 0.6285], ["O", "4e", 0.2632, 0.23, 0.6297], ["O", "4e", 0.3717, 0.5054, 0.4127], ["O", "4e", 0.3729, 0.505, 0.9561], ["O", "4e", 0.4929, 0.2273, 0.7467]], "relaxed_in": "r²SCAN+U (U = 2.3 eV on Co)", "starting_structure": "a measured one from the Crystallography Open Database"}, "ground_state": {"method": "r²SCAN+U", "program": "dft", "energy_above_hull_meV_per_atom": 0, "magnetic_order": "antiferromagnetic"}, "notes_on_the_results": {"notes": ["The anisotropy is not settled, since the spins' response to spin–orbit coupling comes out unstable. An unstable response may be the method's fault, or the calculated collinear order may be no minimum.", "The remaining notes are on the crystal's structure and ground state.", "The crystal's relaxation began in space group Cmce with 54 atoms in the primitive cell, and didn't keep that symmetry."]}, "run_times": {"this_calculation": ["r²SCAN single point with force-theorem magnetic anisotropy, stopped by an error, 3 runs (54 atoms, 16 k-points, spin-polarised): 9.7 to 30 min each on 16 vCPUs (AMD EPYC), summing to 53 min."]}}